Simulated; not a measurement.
{"formula": "LaH2", "space_group": "Fm-3m", "property": "relaxed structure and ground state", "method": {"name": "r²SCAN", "program": "dft", "in_general": "The crystal is relaxed with density functional theory in a plane-wave PAW code, using r²SCAN, a meta-GGA functional, with spin. DFT starts from a learned potential's guess (PET-MAD or PET-OMat) where that lies near the starting structure, and from the starting structure too where the guess goes far. A few collinear magnetic orders are tried wherever a moment survives, and the relaxation keeps the starting symmetry unless such an order lowers it. All this is at 0 K, for perfectly ordered crystals, without zero-point energy, spin–orbit coupling, a Hubbard U or long-range dispersion forces."}, "structure": {"cell": {"a": 5.666}, "sites": [["La", "4a", 0, 0, 0], ["H", "8c", 0.25, 0.25, 0.25]], "relaxed_in": "r²SCAN", "starting_structure": "a measured one from the Crystallography Open Database", "before_relaxation": {"space_group": "Fm-3m", "cell": {"a": 5.658}, "sites": [["La", "4a", 0, 0, 0], ["H", "8c", 0.25, 0.25, 0.25]]}}, "values": {"volume_Å3_per_atom": 15.16, "density_g_per_cm3": 5.15, "formation_energy_eV_per_atom": -0.737, "cohesive_energy_eV_per_atom": 3.6, "band_gap_eV": 0.0, "magnetic_order": "none"}, "measured": ["Measured at an unlisted temperature: a = 5.658 Å (Zeitschrift für Physikalische Chemie (Frankfurt Am Main) 114, 45, 1979; COD 1538926). The relaxed volume is 0.4% larger."], "notes_on_the_results": {"notes": ["Relaxed LaH₂: space group Fm-3m, 3 atoms in the primitive cell, 15.16 Å³ per atom, 5.15 g/cm³", "Neighbours: La has 8 H at 2.45 Å and 12 La at 4.01 Å [LaH₈ cube]. H has 4 La at 2.45 Å.", "Formation energy: −0.737 eV per atom, from double hcp La (space group P6_3/mmc) and H₂ molecules.", "Cohesive energy: 3.60 eV per atom, from free atoms. The elements' own are La 3.93, H 2.34. The calculated values leave out spin–orbit coupling.", "Magnetism: no moments. No lower state came from starting with parallel spins.", "Band gap (r²SCAN): none, so it is a metal. The density of states at the Fermi level, averaged over about 0.1 eV, is 0.30 per eV per atom."]}, "run_times": {"this_calculation": ["r²SCAN single point, 4 runs (3 atoms): from 4 s (9×9×9 k-mesh, light settings) to 5 s (9×9×9 k-mesh, spin-polarised, light settings) on 4 vCPUs (AMD EPYC), summing to 19 s.", "r²SCAN relaxation, 2 runs (3 atoms): 3 s (9×9×9 k-mesh, 4 steps) and 10 s (17×17×17 k-mesh, 5 steps) on 4 vCPUs (AMD EPYC).", "r²SCAN single point with band energies (3 atoms, 1,024 k-points, bands at 145 k-points): 3 s on 4 vCPUs (AMD EPYC).", "Together these used 2.3 vCPU-minutes."]}}